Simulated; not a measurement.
{"formula": "Ca2FeN2", "space_group": "C2/m", "property": "core-level shift in X-ray photoemission", "of": {"line": "N 1s", "reference": "TiN, in space group 225"}, "method": {"name": "r²SCAN without spin–orbit coupling, with a core electron taken out of one atom in a supercell of 60 atoms, and the valence electrons relaxed (ΔSCF). Our own script subtracts the reference crystal's result", "program": "VASP 6.6.1, with our DFT code and pydefect 0.10.1 for a charged supercell's images", "known_error": "Our only tests on magnets were ten lines of Fe, Co, Ni, NiO, Co₃Sn₂S₂, CuBi₂O₄ and VN (to which r²SCAN gives moments), of which divalent Cu's lay 1.5 eV below the measured one, and the others from 0.7 below to 0.4 above, while in ionic oxides without moments most lines were about 1 eV too high."}, "notes": ["The spins were started in the crystal's antiferromagnetic order. The reference, TiN, is calculated with no moments allowed, so any shift includes what the moments themselves do.", "The hole leaves the supercell charged. The screening part includes a correction of +0.26 eV for its periodic images, with the electrons' permittivity of 6.6 to 9.7 that our DFT code gives in PBEsol+U.", "Counted from the valence band's top, as the known error's measurements of such crystals are too, a shift tells as much of that top as of the atom's charge. Counted from the Fermi level, as most spectra are, the line would lie higher by up to that top's real distance from the conduction band. The top is r²SCAN's, whose error differs between kinds of state, so a small shift between two crystals with unlike tops may be the functional's.", "The sites of N are numbered as the structure lists them, and a value without a site is the mean over its atoms.", "A positive shift is a higher binding energy than the reference's. The initial-state part is from the level's depth in the ground state, and the screening part is positive where the hole is screened less well than in the reference. Satellites, vibrations and surfaces are left out.", "The level's depth is from the crystal's own cell, and the screening part from two runs of the supercell with the same settings, with the hole and without. There the hole's atom is a species of its own, and the others may have softer PAW files.", "The reference was calculated at its measured structure.", "The remaining notes are on the crystal's structure and ground state.", "r²SCAN can choose the wrong magnetic order, or give one to a crystal that really has none."], "caution": "The crystal's structure or ground state is in some doubt; see the notes after the results.", "values": {"binding_energy_from_the_valence_band_top_eV": 395.79, "binding_energy_shift_eV": -1.38, "initial_state_part_eV": -1.58, "screening_part_eV": 0.2, "binding_energy_from_the_valence_band_top_by_site_eV": {"N1": 395.39, "N2": 396.19}, "binding_energy_shift_by_site_eV": {"N1": -1.78, "N2": -0.98}, "initial_state_part_by_site_eV": {"N1": -2.04, "N2": -1.12}, "screening_part_by_site_eV": {"N1": 0.26, "N2": 0.14}, "counted_from": "the valence band's top", "reference_counted_from": "the Fermi level"}, "structure": {"cell": {"a": 10.835, "b": 4.957, "c": 6.778, "beta": 121}, "sites": [["Ca", "4i", 0.0393, 0, 0.2653], ["Ca", "4i", 0.3222, 0, 0.907], ["Fe", "4i", 0.3706, 0, 0.376], ["N", "4i", 0.1876, 0, 0.1117], ["N", "4i", 0.4797, 0, 0.698]], "relaxed_in": "r²SCAN", "starting_structure": "a calculated one from the Materials Project"}, "ground_state": {"method": "r²SCAN", "program": "our DFT code", "energy_above_hull_meV_per_atom": 0, "magnetic_order": "antiferromagnetic"}, "notes_on_the_results": {"notes": ["The remaining notes are on the crystal's structure and ground state.", "Without a U, the gap in r²SCAN of a compound with moments on an open d shell can be several times too narrow."]}, "run_times": {"this_property": ["Our DFT code, PBEsol+U DFPT permittivity and Born charges with their ground state (20 atoms, 120 k-points, further k-points of its own for the field's response, spin-polarised): 3.0 min on 16 vCPUs (AMD EPYC).", "pydefect, image-charge correction: 2 s on 4 vCPUs (AMD EPYC).", "Its runs, timed or not, include those on its reference."]}}